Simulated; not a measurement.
{"formula": "La6Rh3Cu", "space_group": "P2_1/m", "property": "Bader charges", "method": {"name": "r²SCAN, with Bader's analysis of the density", "program": "our DFT code", "known_error": "In our tests on over 100 crystals, our DFT code's and VASP's mean charges of an element differed by 0.01 e in the median, and by about 0.3 e at most, in perchlorates, where our DFT code's match a calculation with all the electrons."}, "notes": ["Sites are numbered by element in the order of the structure's list, and are given only where an element's atoms differ by 0.05 e or more.", "A Bader charge is not an oxidation state: in a salt it's usually smaller, and in an alloy it also counts how the atoms share the space.", "Our own script averages the atoms' charges, and gives any maximum of the density on a bond between two like atoms of a non-metal or metalloid to those atoms.", "Electrons between the atoms, as in an electride, count as an atom's unless the density has a maximum there."], "values": {"mean_charges_e": {"La": 1.15, "Rh": -1.85, "Cu": -1.35}, "charges_of_unlike_sites_e": {"La1": 1.19, "La2": 1.18, "La3": 1.18, "La4": 1.22, "La5": 1.13, "La6": 1.0, "Rh1": -1.88, "Rh2": -1.85, "Rh3": -1.82}, "mean_basin_volumes_Å3": {"La": 27.5, "Rh": 32.5, "Cu": 31.0}}, "structure": {"cell": {"a": 11.984, "b": 4.186, "c": 12.552, "beta": 111.11}, "sites": [["La", "2e", 0.0474, 0.25, 0.39], ["La", "2e", 0.2437, 0.25, 0.7755], ["La", "2e", 0.403, 0.25, 0.5642], ["La", "2e", 0.4383, 0.25, 0.103], ["La", "2e", 0.7443, 0.25, 0.7349], ["La", "2e", 0.9073, 0.25, 0.0608], ["Rh", "2e", 0.0009, 0.25, 0.7802], ["Rh", "2e", 0.4209, 0.25, 0.339], ["Rh", "2e", 0.6681, 0.25, 0.0563], ["Cu", "2e", 0.7998, 0.25, 0.4341]], "relaxed_in": "r²SCAN", "starting_structure": "a calculated one from the Alexandria database"}, "ground_state": {"method": "r²SCAN", "program": "our DFT code", "energy_above_hull_meV_per_atom": 43, "magnetic_order": "none"}, "run_times": {"this_property": ["Our DFT code, r²SCAN single point with Bader charges (20 atoms, 144 k-points): 46 s on 16 vCPUs (Intel Xeon)."]}}